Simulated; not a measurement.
{"step": "COOH* → CO2* + H*", "face": "C54-TiSi₂(111)", "about": "Part of a network of reactions for the thermal atomic layer deposition of TiSi2 on itself. The slab was cut from the crystal at rev-vdW-DF2's lattice (a = 4.805, b = 8.267, c = 8.541 Å), and is 6.9 Å thick, with its lowest 42% of atoms held and Si outermost. In rev-vdW-DF2 it had the lowest surface energy of 26 endings of 9 low-index faces that aren't polar, each in its smallest cell, at chemical potentials midway between those of the film's equilibria with its two neighbouring solids. In rev-vdW-DF2's tests of this slab with Cl, CO and an adatom, a finer k-mesh than the energies' moved an energy of adsorption by up to 0.01 eV (1.1%), a wider cell (where the site was the same) by 0.006 eV (0.5%), and more held layers by 0.04 eV (3.5%), where the percentages are of those energies' mean size. The film is taken to be this form of the crystal, though it may grow in another, or be amorphous.", "method": "Plane-wave PAW DFT in our DFT code. rev-vdW-DF2 made the structures and vibrations, from starts that learned potentials proposed, and r²SCAN+rVV10, optB88-vdW and RPBE are single points on those structures. optB88-vdW is close kin to rev-vdW-DF2, so their agreement shows little, and RPBE has no dispersion, so it binds large fragments too weakly. A star marks what is adsorbed. Each fragment is alone in its cell on a clean face, where a film that grows is crowded and rough. Energies are electronic, with no zero-point energy unless they say so. The slab is Ti24Si48, with its lowest 30 atoms held, in a cell of 1.36 nm² by 22.5 Å, with a dipole correction. Its k-mesh is 2×2 shifted for structures and 3×3 for energies, which are extrapolated from a Gaussian smearing of 0.2 eV. Each energy had a search for lower electronic states. rev-vdW-DF2's also tested for a magnet, and the other methods have spin only where it found one. Wavenumbers are with the slab held still, so by the reduced mass the stretch of a bond to one of its atoms is too low, by up to about half where that atom is much the lighter. Reactants and products are each at their lowest found, and apart, from runs that aren't among those timed here. Atoms count as bonded within 1.22 times the sum of their covalent radii plus 0.1 Å, and hollows of different stacking aren't told apart.", "search": "The learned potential PET-MAD began 18 scans and 40 guesses with the bonds half made, and refined the lowest, which it also tried at 24 other places. Another learned potential climbed from 32 copies of the lowest tops. DFT tried 4 of the lowest paths, and a lower one may exist. Moves between sites and conformers are taken to be faster than the step. One calculator jumped between all these structures, which is the likely cause of any warning on its trajectory's energy.", "known_errors": ["Against 15 barriers of small molecules on Ru, Rh, Ir and NiAl, derived from measurements (three are those of functionals that match molecular beams, one of them RPBE), the mean absolute error was 0.41 eV (46% of the mean size) in rev-vdW-DF2, 0.50 (55%) in r²SCAN+rVV10, 0.35 (39%) in optB88-vdW and 0.16 (18%) in RPBE. On average rev-vdW-DF2 put the 7 from the gas 0.56 eV (77%) too low, the 5 splittings on the surface 0.29 eV (31%) too low and the 3 recombinations 0.28 eV (22%) too high. In rev-vdW-DF2, 29 differences between them of over 0.2 eV (0.87 on average) were 58% off, and 86% had the right sign. So rev-vdW-DF2 missed our pass mark (0.2 eV and 25%, with differences under 50% off and 85% right in sign). RPBE met it. Trends between faces are barely tested. No measured case had a halogen, a precursor or a large ligand, or was on Mo or a silicide.", "A random 162 steps were searched again on PET-MAD alone, about three times as hard and from another seed. In rev-vdW-DF2 its top was over 0.1 eV lower (about 14% of a typical barrier) in 24, and that much higher in 11. Only 10 of the lower ones were converged saddles that lead to the products, and those were at most 0.5 eV lower.", "As a test of the program alone, VASP made r²SCAN+rVV10 single points on the same structures for 1099 steps of smaller fragments without spin. Its barriers differed from our DFT code's by a mean 0.004 eV (0.6% of their mean size), and by at most 0.03."], "outcome": "The top is a saddle that was converged on DFT's forces, with a negative curvature along its mode. DFT relaxations from its two sides gave the structures before and after it. Those could stop at 0.05 eV/Å, so either may be a shelf and no true minimum.", "top_above_the_reactants_eV": {"rev-vdW-DF2": 0.83, "r²SCAN+rVV10": 0.91, "optB88-vdW": 0.84, "RPBE": 0.94, "range": "0.11 eV, 12% of their mean size (0.08 eV without RPBE)"}, "reaction_energy_eV": {"rev-vdW-DF2": -0.18, "r²SCAN+rVV10": -0.19, "optB88-vdW": -0.23, "RPBE": -0.62, "range": "0.44 eV, 144% of their mean size (0.05 eV without RPBE)", "signs": "agree"}, "rates": {"about": "By transition-state theory, at kT/h over the highest in free energy of the top and the two sides, with no tunnelling, diffusion or count of equivalent paths. Where two fragments meet, a constant is per site, and is to be multiplied by both coverages. The adsorbate's atoms vibrate harmonically on a rigid slab, with imaginary modes and those under 50 cm⁻¹ raised to that, which understates the entropy of what is loosely bound.", "°C": [200, 300, 400], "forward": {"rev-vdW-DF2_zero_point_change_to_the_top_eV": -0.2, "rev-vdW-DF2_prefactor_over_the_top_at_300_°C_per_s": "1.2e+13", "log10_rate_constant_per_s": {"rev-vdW-DF2": [6.3, 7.5, 8.4], "r²SCAN+rVV10": [5.4, 6.8, 7.8], "optB88-vdW": [6.2, 7.4, 8.3], "RPBE": [5.2, 6.6, 7.6], "range": [1.1, 0.9, 0.8], "range_without_RPBE": [0.9, 0.7, 0.6]}}, "backward": {"rev-vdW-DF2_zero_point_change_to_the_top_eV": -0.07, "rev-vdW-DF2_prefactor_over_the_top_at_300_°C_per_s": "4.4e+10", "log10_rate_constant_per_s": {"rev-vdW-DF2": [0.7, 2.4, 3.6], "r²SCAN+rVV10": [-0.2, 1.7, 3.0], "optB88-vdW": [0.1, 1.9, 3.2], "RPBE": [-5.1, -2.4, -0.4], "range": [5.8, 4.8, 4.0], "range_without_RPBE": [0.9, 0.7, 0.6]}}}, "in_rev-vdW-DF2": {"apart": {"COOH*": "O to 1 Si; C to 1 Si and 1 Ti", "H*": "H to 1 Si and 1 Ti", "CO2*": "no bond to the slab"}, "along_the_path": {"before": {"eV_against_the_top_on_the_structures_mesh": -0.73, "parting_O3–H4_Å": 0.98, "bonded": "O to 1 Ti; C to 1 Si"}, "top": {"eV_against_the_top_on_the_structures_mesh": 0.0, "parting_O3–H4_Å": 1.46, "bonded": "O to 1 Ti; C to 1 Si; H to 1 Si"}, "after": {"eV_against_the_top_on_the_structures_mesh": -0.54, "parting_O3–H4_Å": 2.74, "bonded": "O to 1 Ti; C to 1 Si; H to 1 Si and 1 Ti"}}, "at_the_top": {"bonds_to_the_slab_Å": {"O1–Ti(s)": [2.09], "C2–Si(s)": [1.96], "H4–Si(s)": [1.7]}, "own_bonds_Å": {"O1–C2": 1.29, "C2–O3": 1.26}, "bader_charge_e": -1.33, "bader_charges_e": {"O1": -1.15, "C2": 0.94, "O3": -1.07, "H4": -0.06}, "work_function_eV": {"clean": 4.68, "with_it": 4.97}, "d_band_centre_of_the_bonded_atoms_when_clean_eV": 1.13, "largest_move_of_a_slab_atom_Å": 0.5, "wavenumbers_cm-1": "1056i 64 144 207 307 362 507 663 741 1118 1228 1515", "structure_Å": "O1 0.00 0.00 1.12; C2 1.22 -0.41 0.97; O3 2.18 -0.08 1.70; H4 3.33 -0.68 1.04; Ti(s) -0.75 0.12 -0.84; Si(s) 1.32 -1.50 -0.67; Si(s) 3.82 -1.95 0.03"}}, "run_times": ["a search for a fragment's poses with the learned potential PET-MAD (76 atoms): 339 s on 16 vCPUs (AMD EPYC).", "a search for a step's saddles with the learned potential PET-MAD (76 atoms): 1,368 s on 16 vCPUs (Intel Xeon).", "rev-vdW-DF2 search for a saddle and its ends in our DFT code, with the learned potential PET-MAD choosing the steps, 2 runs (76 atoms): 392 to 423 s each on 16 vCPUs (AMD EPYC).", "rev-vdW-DF2 relaxation of a slab in our DFT code (72 atoms): 25 s on 16 vCPUs (AMD EPYC).", "rev-vdW-DF2 single point on a slab in our DFT code, with a search for lower electronic states, 3 runs (72 to 76 atoms): 15 to 188 s each on 16 vCPUs (AMD EPYC).", "r²SCAN+rVV10 single point on a slab in our DFT code, with a search for lower electronic states, 2 runs (72 to 76 atoms): 68 to 97 s each on 16 vCPUs (AMD EPYC).", "optB88-vdW single point on a slab in our DFT code, with a search for lower electronic states, 2 runs (72 to 76 atoms): 23 to 38 s each on 16 vCPUs (AMD EPYC).", "RPBE single point on a slab in our DFT code, with a search for lower electronic states, 2 runs (72 to 76 atoms): 30 to 31 s each on 16 vCPUs (AMD EPYC).", "searches for saddles and their ends with a learned potential, and not DFT (76 atoms): 5 s on one shared H100.", "rev-vdW-DF2 force constants of an adsorbate by finite differences in our DFT code (76 atoms): 271 s on 16 vCPUs (AMD EPYC)."]}